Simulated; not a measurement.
{"property": "XPS core-level shifts at a defect", "host": "bixbyite In₂O₃", "formula": "In2O3", "space_group": "Ia-3", "defect": "Zn on a site of In next to Zn on a site of In", "symbol": "Zn_In–Zn_In(0)", "charge": 0, "series": ["Core-level shifts of Zn in bixbyite In₂O₃", "Core-level shifts of the host's atoms around a guest on a site of In next to Zn on a site of In in bixbyite In₂O₃"], "method": "Every value is calculated by DFT, and not measured, in the plane-wave PAW program VASP 6.6.1. The cell has 160 sites, on a lattice from r²SCAN in our DFT code, with one mean-value k-point, a cutoff of 410 eV, a finer grid for the density than usual and the PAW files In_d, O and Zn. The start is the lowest state of this charge in an earlier search of many sites, shapes and spins, in r²SCAN and HSE06. Its relaxation is in the meta-GGA r²SCAN, as a closed shell. That state's bonds, charges and core levels are used to choose at most three atoms, within 5.5 Å of the defect. On that structure, r²SCAN, the screened hybrid HSE06 and the GGA PBEsol give each one's binding energy as the difference of two total energies (ΔSCF), without and with a whole core hole. Its electron leaves the cell, the valence electrons relax, and the atoms and the other core electrons are held. The hole has no spin, and there is no spin–orbit coupling. Such an energy holds a constant of the PAW file, so only its shift is given, from a reference in the same supercell. Our own code aligns each cell with the perfect one by its far atoms' core levels, and takes out the potential of a charged defect's images, as Kumagai and Oba's point charges (Phys. Rev. B 89, 195205) in the crystal's calculated static permittivity. Bader charges are from critic2, with the smooth valence density summed in the whole density's basins, so they can differ from all-electron ones. The warm-ups start from neutral atoms' density, which in a charged cell draws a harmless warning from VASP's mixer (BRMIX).", "definitions": "A positive shift is to a higher binding energy. It's that between two peaks of one sample, with one Fermi level, in the limit of few defects. A defect that moves the Fermi level also moves all the peaks together, which isn't counted. A charged defect's own potential is counted, with no screening by free carriers or by a nearby defect of the other sign. The initial-state part is from the Kohn–Sham core level in the ground state, and the screening part is the rest, which is negative where the electrons screen the hole better than at the reference. The final state is the one that an SCF with a closed shell reached, and there are no satellites, widths or intensities. Few atoms lie beside a dilute defect, so a shift doesn't show that its peak could be seen. A small v is a vacancy.", "lab_check": "This method missed its lab check, whose mark was a mean miss of 25%. On 36 shifts of a host's atom with one or two known bonds changed, r²SCAN's mean miss was 0.63 eV, or 56% of the measured shifts' mean size (59% in HSE06 and 52% in PBEsol). Of the 34 that were measured at 0.3 eV or more, it gave 33 the right sign and 1 almost no shift, but it gave the smaller shift of Si–H in silicon the wrong sign. All are lines of O, C, Si, Ge or As, so no metal's line was checked, and none was measured at a lone defect in a bulk crystal. They are of the same bond at a surface, at an interface or in a film, where its strain, screening and charge differ. Our shift was too large in 13 of the 14 where our defect was charged (mostly O–H), and too small in 15 of the 22 where it was neutral. On 6 shifts between two forms of a guest, mostly in heavily doped or implanted samples, r²SCAN's mean miss was 2.55 eV (89%), with every sign right. Most of that miss is from two shifts in SiO₂ between forms of opposite charge, which it made about 2.5 times too large.", "known_error": "In our tests in r²SCAN, a cell about twice as large moved 35 shifts at 16 charged defects by a mean 0.02 eV (1.5% of their mean size) and at most 0.08, and 12 shifts at 6 neutral ones by a mean 0.04 eV (6%) and at most 0.15, at a deep defect in silicon. A cutoff of 600 eV with harder PAW files for the light elements moved 20 shifts by a mean 0.01 eV (0.7%). Like atoms' core levels in the perfect cells differ by up to 0.04 eV, and mostly by under 0.01, so a shift of under 0.1 eV means little. Searching 61 defects again, with three times the random moves, found a lower state at 7 of their 183 stable charges (4%).", "lines": [{"line": "Zn 2p", "atom": "Zn1", "which": "the defect's own Zn", "neighbours_in_r²SCAN": "6 O at 2.02 to 2.33 Å", "Bader_charge_in_r²SCAN_e": 1.35, "against": "the line of Zn_In(-1) in the same crystal", "shift_eV": {"r²SCAN": 0.51, "HSE06": 0.53, "PBEsol": 0.49}, "agreement_between_methods": "The three methods agree on the sign. They span 0.04 eV, or 8% of their mean size.", "parts_in_r²SCAN_eV": {"initial_state": 0.53, "screening": -0.02}, "alignment_and_images_included_in_r²SCAN_eV": 0.18, "reference_sites_in_r²SCAN": [{"neighbours": "6 O at 2.16 to 2.17 Å", "Bader_charge_e": 1.36}], "shift_in_r²SCAN_in_a_cell_of_320_sites_eV": 0.52}, {"line": "O 1s", "atom": "O6", "which": "the O whose bonds the defect changes most, or one of several such, which is on or near a site of its own, 2.1 Å from the nearest part of the defect", "neighbours_in_r²SCAN": "1 O at 1.52 Å, 1 Zn at 2.06 Å and 2 In at 2.43 to 2.45 Å", "Bader_charge_in_r²SCAN_e": -0.72, "against": "the line of O in the perfect crystal", "note": "With the hole the lowest empty level lies only 0.12 eV in r²SCAN and 0.05 eV in PBEsol above the highest filled one, at this k-point. So some charge may have fallen towards that hole, or another final state may lie close by, and this shift is less sure.", "shift_eV": {"r²SCAN": 2.02, "HSE06": 2.14, "PBEsol": 1.88}, "agreement_between_methods": "The three methods agree on the sign. They span 0.26 eV, or 13% of their mean size.", "parts_in_r²SCAN_eV": {"initial_state": 1.93, "screening": 0.09}, "alignment_and_images_included_in_r²SCAN_eV": -0.21, "reference_sites_in_r²SCAN": [{"neighbours": "4 In at 2.13 to 2.23 Å", "Bader_charge_e": -1.29}], "shift_in_r²SCAN_in_a_cell_of_320_sites_eV": 2.04}, {"line": "In 3d", "atom": "In17", "which": "the In whose bonds the defect changes most, or one of several such, which is on or near a site of its own, 3.5 Å from the nearest part of the defect", "neighbours_in_r²SCAN": "5 O at 2.10 to 2.20 Å", "Bader_charge_in_r²SCAN_e": 1.89, "against": "the line of In on the same kind of site in the perfect crystal", "shift_eV": {"r²SCAN": 0.25, "HSE06": 0.28, "PBEsol": 0.23}, "shift_from_the_mean_line_of_all_its_sites_eV": {"r²SCAN": 0.26, "HSE06": 0.3, "PBEsol": 0.24}, "agreement_between_methods": "The three methods agree on the sign. They span 0.05 eV, or 20% of their mean size.", "parts_in_r²SCAN_eV": {"initial_state": 0.3, "screening": -0.05}, "alignment_and_images_included_in_r²SCAN_eV": -0.21, "reference_sites_in_r²SCAN": [{"share": 0.25, "neighbours": "6 O at 2.18 Å", "Bader_charge_e": 1.94, "shift_from_the_mean_eV": -0.04}, {"is_this_atom's": true, "share": 0.75, "neighbours": "6 O at 2.13 to 2.23 Å", "Bader_charge_e": 1.94, "shift_from_the_mean_eV": 0.01}], "shift_in_r²SCAN_in_a_cell_of_320_sites_eV": 0.29}], "structure_in_r²SCAN": {"shape": "One Zn lies 0.31 Å from a 6-fold site of In, with 6 O at 2.02 to 2.33 Å. One Zn lies on a 6-fold site of In, with 5 O at 1.99 to 2.19 Å. Those two atoms are 3.44 Å apart. Of the host's other atoms, these have drawn together: O–O from 2.96 to 1.52 Å. Of the host's other atoms, these have drawn apart: In–O from 2.23 to 2.91 Å. The site of In that holds Zn is of kind 2 of 2, which has 6 O at 2.13 to 2.23 Å in the perfect crystal. The site of In that holds Zn is of kind 2 of 2, which has 6 O at 2.13 to 2.23 Å in the perfect crystal.", "largest_force_eV_per_Å": 0.04, "nearest_and_most_shifted_atoms": {"columns": "atom, x, y and z (Å from the defect's middle), Bader charge (e), and initial-state shift (eV; In 3d, O 1s and Zn 2p) from its own site in the perfect crystal, or for one of the defect's own atoms from its reference", "rows": ["Zn1 -1.119 1.281 0.260 +1.35 +0.53", "Zn2 1.120 -1.281 -0.260 +1.33 +0.55", "O3 2.589 -2.175 0.739 -1.29 -0.28", "O4 0.293 0.097 1.083 -1.28 -0.33", "O5 2.369 -0.203 -1.486 -1.27 +0.02", "O6 -0.769 0.895 -1.730 -0.72 +1.93", "O7 -2.563 2.520 1.085 -1.28 +0.09", "O8 -2.517 -0.247 0.776 -1.28 -0.34", "O9 0.173 2.917 0.767 -1.28 -0.31", "O10 0.243 -2.386 -1.897 -1.27 -0.08", "O11 -0.178 -2.650 0.846 -1.28 -0.41", "O12 -1.783 2.019 -1.849 -0.74 +1.85", "In13 -1.137 -1.199 2.126 +1.94 -0.23", "In14 1.349 1.650 2.124 +1.93 -0.14", "In15 -3.680 0.990 2.142 +1.93 -0.07", "In16 -1.153 3.867 2.154 +1.94 -0.04", "In17 -3.385 3.900 -0.308 +1.89 +0.30", "O18 -4.760 2.871 -1.526 -1.28 +0.35", "O19 -2.586 5.085 -1.935 -1.28 +0.31"]}, "references": {"Zn_In(-1)": "One Zn lies on a 6-fold site of In, with 6 O at 2.16 to 2.17 Å. The site of In that holds Zn is of kind 1 of 2, which has 6 O at 2.18 Å in the perfect crystal."}, "primitive_cell_Å": ["5.0785 5.0785 5.0785", "5.0785 -5.0785 -5.0785", "-5.0785 5.0785 -5.0785"], "supercell_matrix": [[-1, 1, 0], [-1, -1, -2], [-1, -2, -1]], "nearest_image_Å": 14.4}, "run_times": ["r²SCAN relaxation in VASP, with core levels and a triplet's single point, 2 runs (160 atoms): 1,009 to 1,257 s each on 16 vCPUs (AMD EPYC, Intel Xeon).", "r²SCAN relaxation of the perfect cell in VASP, with core levels (160 atoms): 517 s on 16 vCPUs (AMD EPYC).", "r²SCAN single point in VASP, and its Bader charges in critic2, 3 runs (160 atoms): 498 to 1,088 s each on 16 vCPUs (AMD EPYC, Intel Xeon).", "r²SCAN single points without a core hole and with each, in VASP, from a semilocal warm-up, 4 runs (160 atoms): 1,301 to 3,690 s each on 16 vCPUs (AMD EPYC, Intel Xeon).", "HSE06 single point without a core hole, in VASP, from a semilocal warm-up, 3 runs (160 atoms): 1,694 to 2,086 s each on 16 vCPUs (AMD EPYC).", "HSE06 single point with a core hole, in VASP, from a semilocal warm-up, 7 runs (160 atoms): 1,495 to 2,900 s each on 16 vCPUs (AMD EPYC, Intel Xeon).", "PBEsol single points without a core hole and with each, in VASP, from a semilocal warm-up, 4 runs (160 atoms): 456 to 1,745 s each on 16 vCPUs (AMD EPYC).", "PBEsol single point without a core hole, in VASP, from a semilocal warm-up (160 atoms): 293 s on 16 vCPUs (Intel Xeon).", "r²SCAN relaxation in VASP, with core levels and a triplet's single point, 2 runs (320 atoms): 3,758 to 7,540 s each on 32 vCPUs (AMD EPYC).", "r²SCAN relaxation of the perfect cell in VASP, with core levels (320 atoms): 2,069 s on 32 vCPUs (Intel Xeon).", "r²SCAN single points without a core hole and with each, in VASP, from a semilocal warm-up, 4 runs (320 atoms): 1,920 to 11,902 s each on 32 vCPUs (AMD EPYC, Intel Xeon)."]}